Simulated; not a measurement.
{"formula": "SrCo3(PO4)3", "space_group": "Imma", "property": "band gap", "method": {"name": "HSE06, without phonons or spin–orbit coupling", "program": "dft", "known_error": "In our tests on 44 magnetic insulators of 3d metals, HSE06 missed the measured gap, mostly an edge of absorption, by 0.7 eV on average, and was usually too wide."}, "notes": ["Whether the gap is direct is judged in the zone of the magnetic cell, which is twice as large as the crystal's primitive cell and folds its bands.", "HSE06 can hold up moments and open a false gap in a compound that is really a metal, as many with one d electron or a mixed valence are.", "The remaining notes are on the crystal's structure and ground state.", "r²SCAN+U can choose the wrong magnetic order, or give one to a crystal that really has none."], "values": {"band_gap_eV": 1.52, "gap_type": "direct", "least_direct_gap_eV": 1.52, "sizes_of_the_largest_moments_within_atomic_spheres_μB": {"Co": 3.13}}, "structure": {"cell": {"a": 10.361, "b": 13.278, "c": 6.549}, "sites": [["Sr", "4e", 0, 0.25, 0.4054], ["Co", "4a", 0, 0, 0], ["Co", "8g", 0.25, 0.6328, 0.25], ["P", "4e", 0, 0.25, 0.914], ["P", "8g", 0.25, 0.072, 0.25], ["O", "8h", 0, 0.1564, 0.0501], ["O", "8i", 0.1177, 0.25, 0.7676], ["O", "16j", 0.1385, 0.0052, 0.798], ["O", "16j", 0.209, 0.1354, 0.4322]], "relaxed_in": "r²SCAN+U (U = 2.3 eV on Co)", "starting_structure": "a guess, made by putting other elements into another crystal's structure, and relaxing or resizing it with learned potentials"}, "ground_state": {"method": "r²SCAN+U", "program": "dft", "energy_above_hull_meV_per_atom": 0, "band_gap_eV": 0.54, "magnetic_order": "antiferromagnetic", "kind_of_order_is_decided_in_this_method": false}, "run_times": {"this_property": ["HSE06 single point with band energies (76 atoms, 4 k-points, bands at 6 k-points, spin-polarised): 95 s on 32 vCPUs (AMD EPYC)."]}}